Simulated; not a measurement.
{"formula": "In2TeS2", "space_group": "I4_1md", "property": "Seebeck coefficient against doping and temperature", "of": {"carriers": "electrons"}, "method": {"name": "Boltzmann equation at a constant relaxation time, on r²SCAN's bands with spin–orbit coupling and without rVV10", "program": "The DFT code and BoltzTraP2 26.3.1"}, "notes": ["BoltzTraP2 interpolated the bands from 65 k-points that symmetry leaves distinct, and misses further points near the edges by about 2 meV.", "Each mass is that of one parabolic band with as many electrons and the same conductivity or Seebeck coefficient.", "The values without an axis are for grains of all orientations side by side.", "While one sign of carrier conducts, the coefficient depends on how the relaxation time changes with energy, and not on its length. The second set of values has scattering in proportion to the density of states, which in doped crystals missed measurements by more, nearly always falling short, and sometimes had the wrong sign.", "Doping only moves the Fermi level in the static crystal's bands, which is crude at 10²¹ per cm³. Phonon drag and polarons are left out, and whether the crystal can be so doped or so heated isn't calculated.", "The remaining notes are on the crystal's structure and ground state.", "The gap in r²SCAN+rVV10 is typically 20 to 30% too narrow, by our tests."], "caution": "Some of these results are doubtful; see the notes after them.", "structure": {"cell": {"a": 7.53, "c": 10.926}, "sites": [["In", "8b", 0, 0.2286, 0], ["Te", "4a", 0, 0, 0.5843], ["S", "8b", 0, 0.2555, 0.2255]], "relaxed_in": "r²SCAN+rVV10", "starting_structure": "a calculated one, made by putting other elements into a structure from the Materials Project or the Crystallography Open Database and relaxing it with the learned potential PET-OMat"}, "values": {"net_doping_per_cm3": [1e+18, 1e+19, 1e+20, 1e+21], "seebeck_coefficient_microvolt_per_K": {"300 K": [-320, -140, -38, null], "600 K": [-410, -219, -78, null], "900 K": [-470, -276, -121, null]}, "seebeck_coefficient_with_scattering_by_density_of_states_microvolt_per_K": {"300 K": [-272, -100, -14, null], "600 K": [-355, -167, -31, null], "900 K": [-406, -212, -51, null]}, "seebeck_coefficient_by_axis_microvolt_per_K": {"a": {"300 K": [-322, -141, -38, null], "600 K": [-411, -220, -77, null], "900 K": [-470, -276, -120, null]}, "c": {"300 K": [-316, -138, -39, null], "600 K": [-408, -218, -79, null], "900 K": [-470, -277, -124, null]}}, "conductivity_over_relaxation_time_1e18_per_ohm_m_s": {"300 K": [0.1, 0.99, 8.1, null], "600 K": [0.095, 0.94, 7.8, null], "900 K": [0.087, 0.85, 7.1, null]}, "conductivity_over_relaxation_time_by_axis_1e18_per_ohm_m_s": {"a": {"300 K": [0.096, 0.96, 7.9, null], "600 K": [0.092, 0.91, 7.6, null], "900 K": [0.084, 0.83, 6.9, null]}, "c": {"300 K": [0.11, 1.1, 8.5, null], "600 K": [0.1, 0.99, 8.2, null], "900 K": [0.092, 0.91, 7.6, null]}}, "fermi_level_above_the_conduction_band_bottom_eV": {"300 K": [-0.03, 0.05, 0.27, null], "600 K": [-0.12, 0.02, 0.25, null], "900 K": [-0.23, -0.04, 0.22, null]}, "conductivity_mass_in_electron_masses": {"300 K": [0.28, 0.28, 0.35, null], "600 K": [0.3, 0.3, 0.36, null], "900 K": [0.32, 0.33, 0.39, null]}, "seebeck_mass_in_electron_masses": {"300 K": [0.26, 0.26, 0.28, null], "600 K": [0.26, 0.26, 0.29, null], "900 K": [0.28, 0.28, 0.33, null]}, "highest_power_factor_over_relaxation_time_1e10_W_per_m_K2_s": {"300 K": 2.0, "600 K": 8.3, "900 K": 16}, "doping_at_that_power_factor_per_cm3": {"300 K": 1e+19, "600 K": 4e+20, "900 K": 5e+20}, "seebeck_coefficient_at_that_power_factor_microvolt_per_K": {"300 K": -135, "600 K": -62, "900 K": -83}, "with_a_coefficient_of_at_least_100_microvolt_per_K": {"highest_power_factor_over_relaxation_time_1e10_W_per_m_K2_s": {"600 K": 5.3, "900 K": 11}, "doping_at_that_power_factor_per_cm3": {"600 K": 3e+19, "900 K": 2e+20}, "seebeck_coefficient_at_that_power_factor_microvolt_per_K": {"600 K": -137, "900 K": -101}}, "gap_of_these_bands_eV": 1.95}, "ground_state": {"method": "r²SCAN+rVV10", "program": "dft", "energy_above_hull_meV_per_atom": 35, "magnetic_order": "none"}, "notes_on_the_results": {"notes": ["The bands have a gap of 1.95 eV, against a gap of 2.05 eV without spin–orbit coupling.", "Within 0.3 eV of their bottom, the conduction bands have minima at Γ (one valley).", "A null Seebeck coefficient at one doping is where the Fermi level would lie over 0.5 eV beyond the gap, which wasn't calculated.", "The highest power factor is sought among the dopings of 10¹⁷ to 10²¹ per cm³ that give the coefficient the carriers' own sign, and leave the Fermi level within 0.5 eV of the gap. At 600 and 900 K it is still rising at one of those limits. At 600 and 900 K its coefficient is under 100 μV/K in size, so the carriers' own conduction of heat would leave a poor thermoelectric."], "on_the_method": {"known_error": "In our only tests with gaps over 1 eV in r²SCAN, on three oxides and TiCoSb, whose gaps reach 2.2 eV, it fell short of all 14 measured coefficients, typically by a third."}}, "run_times": {"this_property": ["r²SCAN single point, 2 runs (10 atoms): 8 s (3×3×3 k-mesh) and 13 s (5×5×5 k-mesh) on 4 vCPUs (AMD EPYC).", "r²SCAN single point with band energies, 3 runs (10 atoms, 3×3×3 k-mesh): from 12 s (bands at 16 k-points) to 22 s (bands at 42 k-points) on 4 vCPUs (AMD EPYC), summing to 47 s.", "r²SCAN+SOC single point with band energies, 3 runs (10 atoms, 3×3×3 k-mesh): from 15 s (bands at 18 k-points) to 31 s (bands at 49 k-points) on 16 vCPUs (AMD EPYC), summing to 63 s.", "r²SCAN+SOC single point with band energies (10 atoms, 3×3×3 k-mesh, bands at 7 k-points): 30 s on 4 vCPUs (AMD EPYC).", "BoltzTraP2, band interpolation and Boltzmann transport (10 atoms, 16 bands, 65 irreducible k-points): 10 s on 4 vCPUs (AMD EPYC).", "BoltzTraP2, band interpolation and search for valleys (10 atoms, 16 bands, 65 irreducible k-points): 6 s on 4 vCPUs (AMD EPYC).", "Together these used 24 vCPU-minutes."]}}